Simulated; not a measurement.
{"formula": "TaOSCl7", "space_group": "Pnma", "property": "orbital make-up of the electronic states", "method": {"name": "r²SCAN+rVV10, with Löwdin's projections of the states", "program": "our DFT code", "known_error": "In our tests on 61 crystals, our DFT code and VASP agreed within 0.05 eV on a centre and 1 point on a share nine times in ten, but another choice of orbitals often changes a share by 10 to 60% of itself, and typically moves a centre by 0.1 eV, or by 0.3 for an early metal's d and 0.7 for a metal's p."}, "notes": ["Our DFT code projects the states on free atoms' orbitals, made orthogonal by Löwdin's method, and our own script averages over energy, so counts and shares are approximate.", "A shell's centre is the mean energy of the middle 80% of its filled states, over all its element's atoms, and its marks are the means around their 10% and 90% points. Its count includes its share of the bonds, so a formally empty shell has one too.", "What a shell has below the lowest energy that is counted, as in the 2s bands of N, O and F, is left out, so its count can be short.", "Energies are from the valence-band top, and states are counted down to −12 eV. A shell may have gaps between its marks, so its centre is a mean and needn't be a level. Weight in a distant band can pull a mark far out, and the centre too.", "The shares of the highest filled and the lowest empty state are means over any states that are degenerate with them. Those within 0.3 eV can differ, since a flatter band nearby can outweigh that state.", "The rest of the states lies in shells that aren't named, such as most elements' outer s, or in no orbital, as between the atoms. Most metals' empty p shells aren't projected on, so their neighbours' counts and shares take in part of that weight.", "These states are calculated without spin–orbit coupling, which would split Ta 5d.", "The remaining notes are on the crystal's structure and ground state.", "In a crystal of molecules, the gap in r²SCAN+rVV10 was typically 35 to 45% narrower than by G₀W₀ in our tests."], "caution": "The crystal's structure or ground state is in some doubt; see the notes after the results.", "structure": {"cell": {"a": 15.883, "b": 9.022, "c": 7.087}, "sites": [["Ta", "4c", 0.1329, 0.25, -0.0056], ["O", "4c", 0.2506, 0.25, 0.1698], ["S", "4c", 0.3436, 0.25, 0.1732], ["Cl", "4c", 0.0127, 0.25, 0.8261], ["Cl", "4c", 0.0698, 0.25, 0.295], ["Cl", "4c", 0.2212, 0.25, 0.7363], ["Cl", "8d", 0.1195, 0.575, 0.5086], ["Cl", "8d", 0.1462, 0.5068, 0.0168]], "relaxed_in": "r²SCAN+rVV10", "starting_structure": "a measured one from the Crystallography Open Database"}, "values": {"filled_shells": {"Ta 5d": {"electrons_per_atom": 2.8, "centre_eV": -2.92, "lower_mark_eV": -4.2, "upper_mark_eV": -1.8}, "O 2p": {"electrons_per_atom": 4.7, "centre_eV": -4.3, "lower_mark_eV": -7.9, "upper_mark_eV": -1.3}, "S 3p": {"electrons_per_atom": 2.4, "centre_eV": -5.48, "lower_mark_eV": -7.0, "upper_mark_eV": -1.4}, "Cl 3p": {"electrons_per_atom": 5.2, "centre_eV": -1.74, "lower_mark_eV": -3.8, "upper_mark_eV": -0.4}}, "shares_within_0.3_eV_of_the_valence_band_top_percent": {"Cl 3p": 98, "O 2p": 1, "the rest": 1}, "shares_within_0.3_eV_of_the_conduction_band_bottom_percent": {"Ta 5d": 57, "Cl 3p": 29, "S 3p": 7, "the rest": 6}, "shares_of_the_highest_filled_state_percent": {"Cl 3p": 98, "O 2p": 1}, "shares_of_the_lowest_empty_state_percent": {"Ta 5d": 58, "Cl 3p": 26, "S 3p": 10, "O 2p": 1, "the rest": 6}}, "ground_state": {"method": "r²SCAN+rVV10", "program": "our DFT code", "energy_above_hull_meV_per_atom": 0, "magnetic_order": "none"}, "notes_on_the_results": {"notes": ["The remaining notes are on the crystal's structure and ground state.", "Its volume ends 8% smaller and its cell's a ends 6% shorter than in the measured structure from which it began. The calculation leaves out thermal and zero-point expansion."]}, "run_times": {"this_property": ["Our DFT code, r²SCAN+rVV10 single point with density of states (40 atoms, 36 k-points, 192-point k-mesh for the density of states): 2.2 min on 16 vCPUs (Intel Xeon)."]}}